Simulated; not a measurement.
{"formula": "As2OS2", "space_group": "P1", "property": "refractive index and optical absorption", "method": {"name": "r²SCAN+rVV10 by independent particles, moved to HSE06's gap, without excitons, local fields, phonons or spin–orbit coupling", "program": "dft", "known_error": "In our tests on 54 crystals with direct gaps over 1.2 eV, it missed the refractive index measured below the gap by 3% on average, while Abbe numbers were about a quarter too high, and absorption near the edge was often only half the measured."}, "notes": ["Local fields would lower the index and the absorption most for light polarised perpendicular to its layers. In our tests on four layered semiconductors, that index less the one within the layers was 0.2 to 0.6 too high, so a large birefringence may be half the real one, and a small one many times too small or of the wrong sign.", "The onsets share the error of HSE06's gap. In our tests on 150 semiconductors to which it gave 1 to 4 eV, HSE06 missed the measured gap by 0.3 eV on average, and was up to about 1 eV too narrow in ionic ones.", "Coordinates of k are in the reciprocal axes of the conventional cell.", "The remaining notes are on the crystal's structure and ground state.", "The gap in r²SCAN+rVV10 is typically 20 to 30% too narrow, by our tests."], "caution": "Some of these results are doubtful; see the notes after them.", "structure": {"cell": {"a": 4.366, "b": 5.495, "c": 9.51, "alpha": 64.83, "beta": 88.56, "gamma": 90.78}, "sites": [["As", "1a", 0, 0, 0], ["As", "1a", 0.0965, 0.1688, 0.4786], ["As", "1a", 0.6151, 0.3401, 0.215], ["As", "1a", 0.7988, 0.5123, 0.6938], ["O", "1a", 0.2179, 0.308, 0.2747], ["O", "1a", 0.7067, 0.206, 0.4188], ["S", "1a", 0.109, 0.4476, 0.9024], ["S", "1a", 0.168, 0.5624, 0.5065], ["S", "1a", 0.6249, 0.9457, 0.1869], ["S", "1a", 0.6912, 0.063, 0.7906]], "relaxed_in": "r²SCAN+rVV10", "starting_structure": "a calculated one from the Alexandria database"}, "values": {"refractive_index_at_long_wavelengths": 2.63, "electronic_permittivity": 6.96, "refractive_index_at_589_nm": 2.94, "refractive_index_at_589_nm_by_polarisation": {"at 28° from a": 2.7, "at 48° from c": 2.78, "at 16° from b": 3.36}, "birefringence_at_long_wavelengths": 0.366, "birefringence_at_589_nm": 0.658, "abbe_number": null, "onset_of_direct_absorption_at_1_per_μm_eV": 2.0, "onset_above_band_gap_eV": 0.18, "onset_of_direct_absorption_at_10_per_μm_eV": 3.0, "direct_absorption_at_589_nm_per_μm": 4.4, "efficiency_of_an_ideal_solar_cell_0.5_μm_thick_by_direct_absorption_percent": 19.9}, "ground_state": {"method": "r²SCAN+rVV10", "program": "dft", "energy_above_hull_meV_per_atom": 52, "magnetic_order": "none"}, "notes_on_the_results": {"notes": ["Every transition is moved up by 0.58 eV, which makes the least direct gap 1.99 eV, as in HSE06. The band gap in HSE06 is 1.81 eV, and without phonons nothing is absorbed between the two.", "The transition across r²SCAN+rVV10's least direct gap, at a point near k = (0.01, 0.49, 0.28), is allowed: its Kane energy 2|p|²/m is 1.41 eV, as a mean over polarisations.", "Some polarisation reaches 1 per μm at 1.99 eV, and at 2.62 eV all of them do, a spread of 0.63 eV. The first polarisation lies at 8° from b and the last at 36° from c, 89° apart.", "Up to 9 eV, the mean ε₂, smoothed by 0.1 eV, has peaks of 8.8 at 4.6 eV and 7.7 at 6.9 eV.", "Light of 589 nm lies above the direct gap, so the index there is the real part of a complex one, which we haven't tested and which can change fast with the wavelength. The mean index rises by 0.1330 from 656 to 486 nm, for an Abbe number of 14.6, which doesn't count, since the crystal absorbs at or near those wavelengths.", "The mean indices, the absorption, its onsets and the efficiency are from n and k averaged over the three principal polarisations, whose permittivities are the eigenvalues of the complex tensor. The electronic permittivity is the mean of those eigenvalues in the static limit, and so needn't be the mean index squared. At 589 nm the three polarisations have indices of 2.70, 2.78 and 3.35, and coefficients 4πk/λ of 0.11, 0.14 and 13 per μm. The onsets that are given for single polarisations are for linear ones, which needn't be these. Where the polarisations differ much, a real film or powder can be far from their mean, depending on its grains' size and orientation.", "Sunlight (AM1.5G) offers 19.3 mA/cm² above the band gap of 1.81 eV, of which a film 500 nm thick on a mirror, with no reflection at its front, absorbs 14.4 by direct transitions. With only the radiative loss of a perfect absorber with that gap, a film's efficiency would be 19.9%.", "The remaining notes are on the crystal's structure and ground state.", "The crystal's relaxation moved far from the starting structure."]}, "run_times": {"this_property": ["HSE06 single point with band energies (10 atoms, 80 k-points, bands at 6 k-points): 32 s on 16 vCPUs (AMD EPYC).", "r²SCAN+rVV10 single point with independent-particle optics (10 atoms, 80 k-points, 88 bands, k·p interpolation between the k-points): 57 s on 4 vCPUs (AMD EPYC).", "r²SCAN+rVV10 single point with independent-particle optics (10 atoms, 80 k-points, 1 k-point for the optics, 15 empty bands): 38 s on 4 vCPUs (AMD EPYC).", "Together these used 15 vCPU-minutes."]}}